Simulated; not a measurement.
{"formula": "SiC", "space_group": "P6_3mc", "property": "electronic permittivity and Born charges", "method": {"name": "HSE06 perturbation theory, with the ions held, on the structure from r²SCAN", "program": "dft", "known_error": "In our tests of HSE06 on 19 crystals without moments, the electronic permittivity was typically 2% from the measured one, and at worst 35% too low."}, "notes": ["The indices and the reflectance, at normal incidence, hold well below the gap and above the vibrations, and the polarisability is by Clausius and Mossotti's relation. A single permittivity is a mean over directions, and the single index and the reflectance follow from the mean electronic permittivity. The principal indices are listed lowest first, and the birefringence is their spread.", "Tensors have x along a and y in the plane of a and b, and a Born tensor is that of the atom at its site's listed position, with a row for each direction of the field. An element's sites are numbered in the structure's order.", "The structure's stability wasn't tested in HSE06.", "The remaining notes are on the crystal's structure and ground state.", "The gap in r²SCAN is typically 20 to 30% too narrow, by our tests."], "caution": "The crystal's structure or ground state is in some doubt; see the notes after the results.", "structure": {"cell": {"a": 3.079, "c": 20.137}, "sites": [["Si", "2a", 0, 0, 0], ["Si", "2b", "1/3", "2/3", 0.1249], ["Si", "2b", "1/3", "2/3", 0.3751], ["Si", "2b", "1/3", "2/3", 0.75], ["C", "2a", 0, 0, 0.0938], ["C", "2b", "1/3", "2/3", 0.2186], ["C", "2b", "1/3", "2/3", 0.4688], ["C", "2b", "1/3", "2/3", 0.844]], "relaxed_in": "r²SCAN", "starting_structure": "a measured one from the Crystallography Open Database"}, "values": {"electronic_permittivity": 6.44, "refractive_index": 2.54, "principal_refractive_indices": [2.529, 2.529, 2.556], "birefringence": 0.027, "reflectance_below_the_gap": 0.189, "electronic_polarisability_Å3_per_formula_unit": 3.18, "electronic_permittivity_tensor": [[6.4, 0, 0], [0, 6.4, 0], [0, 0, 6.53]], "born_charges_e": [{"site": "Si1", "mean": 2.74, "tensor": [[2.73, 0, 0], [0, 2.73, 0], [0, 0, 2.77]]}, {"site": "Si2", "mean": 2.74, "tensor": [[2.73, 0, 0], [0, 2.73, 0], [0, 0, 2.77]]}, {"site": "Si3", "mean": 2.76, "tensor": [[2.71, 0, 0], [0, 2.71, 0], [0, 0, 2.86]]}, {"site": "Si4", "mean": 2.67, "tensor": [[2.7, 0, 0], [0, 2.7, 0], [0, 0, 2.6]]}, {"site": "C1", "mean": -2.74, "tensor": [[-2.72, 0, 0], [0, -2.72, 0], [0, 0, -2.77]]}, {"site": "C2", "mean": -2.73, "tensor": [[-2.7, 0, 0], [0, -2.7, 0], [0, 0, -2.79]]}, {"site": "C3", "mean": -2.72, "tensor": [[-2.72, 0, 0], [0, -2.72, 0], [0, 0, -2.74]]}, {"site": "C4", "mean": -2.72, "tensor": [[-2.73, 0, 0], [0, -2.73, 0], [0, 0, -2.7]]}]}, "measured": ["The measured birefringence is 0.0377, for yellow light, by interference fringes in a prism, on a nitrogen-doped crystal (Golightly, The Canadian Mineralogist, 1969).", "Measured on SiC (phase not stated): electronic permittivity 6.7 (approximate).", "Measured on SiC (α): electronic permittivity 6.7 (from n squared).", "Measured on SiC (3C, F-43m): electronic permittivity 6.52 (300 K).", "Measured on SiC (hexagonal, P63mc): refractive index 2.75 (single crystal, at 413.3 nm, 298 K).", "Measured on SiC (phase not stated): refractive index 2.6 (at 1550 nm, approximate).", "Measured on SiC (4H, P63mc): refractive index 2.64 (at 600 nm)."], "ground_state": {"method": "r²SCAN", "program": "dft", "energy_above_hull_meV_per_atom": 0, "magnetic_order": "none"}, "notes_on_the_results": {"notes": ["The remaining notes are on the crystal's structure and ground state.", "One structure of this formula that might lie lower, SiC (a second form in space group R3m, with 98 atoms in its primitive cell), went uncalculated, so the energy above the hull may be too low."]}, "run_times": {"this_property": ["HSE06 single point (16 atoms, 25 k-points): 9 s on 16 vCPUs (AMD EPYC).", "HSE06 DFPT permittivity and Born charges with their ground state (16 atoms, 25 k-points, 128-point k-mesh for the field's response in a reduced basis, 16-point k-mesh for the exact exchange in that response): 12 min on 16 vCPUs (AMD EPYC).", "Together these used 3.3 vCPU-hours."]}}